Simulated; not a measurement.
{"formula": "K2SnHCl5", "space_group": "Cmc2_1", "property": "electric field gradients and quadrupole couplings", "method": {"name": "r²SCAN+rVV10", "program": "dft", "known_error": "In our tests on 74 crystals, 83 quadrupole couplings of various elements lay typically 10% from the measured ones, and within 25% four times in five, though small ones can be far off."}, "notes": ["The gradients are for atoms at rest. Vzz is the tensor's principal value of largest size. A coupling is the size of eQVzz/h, for the isotope's tabulated quadrupole moment Q (Stone, IAEA, INDC(NDS)-0833, 2021). A site's number counts its element's sites in the structure's order.", "Spin–orbit coupling is left out, which can move the gradients at and beside Sn. In our tests it moved some heavy elements' by next to nothing, and Bi's in Bi₂Se₃ by over half.", "Our tests had no ²H.", "The remaining notes are on the crystal's structure and ground state.", "The gap of a halide in r²SCAN+rVV10 is typically 25 to 35% too narrow, by our tests."], "caution": "Some of these results are doubtful; see the notes after them.", "values": {"sites": {"K1": {"Vzz_1e21_V_per_m2": 0.34, "asymmetry": 0.02, "isotope": "39K", "quadrupole_coupling_size_MHz": 0.497, "highest_NQR_line_MHz": 0.249}, "K2": {"Vzz_1e21_V_per_m2": -0.5, "asymmetry": 0.95, "isotope": "39K", "quadrupole_coupling_size_MHz": 0.731, "highest_NQR_line_MHz": 0.417}, "Sn": {"Vzz_1e21_V_per_m2": -7.08, "asymmetry": 0.35}, "H": {"Vzz_1e21_V_per_m2": 2.2, "asymmetry": 0.03, "isotope": "2H", "quadrupole_coupling_size_MHz": 0.152, "highest_NQR_line_MHz": 0.115}, "Cl1": {"Vzz_1e21_V_per_m2": 5.38, "asymmetry": 0.18, "Vzz_axis": "along b (towards a neighbouring Sn)", "isotope": "35Cl", "quadrupole_coupling_size_MHz": 10.6, "highest_NQR_line_MHz": 5.34}, "Cl2": {"Vzz_1e21_V_per_m2": -5.69, "asymmetry": 0.4, "Vzz_axis": "at 90° to its shortest bond (to Sn)", "isotope": "35Cl", "quadrupole_coupling_size_MHz": 11.2, "highest_NQR_line_MHz": 5.77}, "Cl3": {"Vzz_1e21_V_per_m2": -5.53, "asymmetry": 0.39, "Vzz_axis": "along b (along its bonds to H and K)", "isotope": "35Cl", "quadrupole_coupling_size_MHz": 10.9, "highest_NQR_line_MHz": 5.6}, "Cl4": {"Vzz_1e21_V_per_m2": 4.03, "asymmetry": 0.2, "Vzz_axis": "along b (towards a neighbouring Sn)", "isotope": "35Cl", "quadrupole_coupling_size_MHz": 7.96, "highest_NQR_line_MHz": 4.0}, "Cl5": {"Vzz_1e21_V_per_m2": 27.8, "asymmetry": 0.0, "Vzz_axis": "towards a neighbouring H", "isotope": "35Cl", "quadrupole_coupling_size_MHz": 55.0, "highest_NQR_line_MHz": 27.5}}}, "structure": {"cell": {"a": 4.267, "b": 17.708, "c": 12.309}, "sites": [["K", "4a", 0, 0.1227, 0], ["K", "4a", 0, 0.1344, 0.3374], ["Sn", "4a", 0, 0.1745, 0.6656], ["H", "4a", 0, 0.4827, 0.3044], ["Cl", "4a", 0, 0.0187, 0.6713], ["Cl", "4a", 0, 0.3084, 0.0099], ["Cl", "4a", 0, 0.3154, 0.3238], ["Cl", "4a", 0, 0.3339, 0.6671], ["Cl", "4a", 0, 0.4948, 0.9053]], "relaxed_in": "r²SCAN+rVV10", "starting_structure": "a calculated one from the Alexandria database"}, "ground_state": {"method": "r²SCAN+rVV10", "program": "dft", "energy_above_hull_meV_per_atom": 64, "magnetic_order": "none"}, "notes_on_the_results": {"notes": ["By Löwdin's projections, Cl2's p orbital along the axis of Vzz holds 1.94 electrons, and the two across it 1.82 each on average; Cl3's p orbital along the axis of Vzz holds 1.94 electrons, and the two across it 1.82 each on average; Cl5's p orbital along the axis of Vzz holds 1.40 electrons, and the two across it 1.97 each on average. These counts move charge from anions to cations, so they compare only between sites with like neighbours, and to about 0.03 electron. In our tests such counts followed large changes of a gradient, but not always those of about 10%.", "Where the asymmetry is near 1, Vzz's sign and axis say little."]}, "run_times": {"this_property": ["r²SCAN+rVV10 single point with electric field gradients (18 atoms, 120 k-points): 19 s on 16 vCPUs (Intel Xeon).", "r²SCAN+rVV10 single point (18 atoms, 120 k-points): 28 s on 16 vCPUs (Intel Xeon).", "Together these used 13 vCPU-minutes."]}}